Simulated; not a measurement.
{"material": "amorphous Ge₃₂S₃₉Te₂₉", "family": "selector and phase-change alloys", "design": {"base": "Ge", "second": "Te", "second_percent": 29, "third": "S", "third_percent": 39, "fourth": null, "fourth_percent": 0}, "nominal_atomic_percent": {"Ge": 32.0, "S": 39.0, "Te": 29.0}, "method": "One cell of this glass, which learned potentials quenched from the melt and DFT then relaxed. One cell's values scatter about the glass's. The melts were cooled under a load, which was chosen to bring six trial glasses near their measured densities. So fast a quench leaves more disorder than a real glass has, and the composition may really crystallise or unmix. VASP then calculated the cells in r²SCAN+rVV10 at one k-point, without spin. A cell counts as relaxed if no force is over 0.15 eV/Å. A learned potential proposes how the ions follow a strain or a field, and directions in which it slides are pinned. That can leave one cell's modulus a fifth too high. The moduli are Voigt's averages, an upper bound. Neighbours are counted within 0.4 Å of the sum of their covalent radii but not across four-membered rings, and their means are over the atoms. The mean bond length averages each kind of bond's median. The formation energy is from the elements' crystals and molecules, whose runs had their own cutoff and k-meshes, with no correction. The electrons' responses are plain r²SCAN's. The spectrum is of independent electrons on a finer mesh, with the empty bands raised by HSE06's shift. Tauc's line is fitted where α is 100,000 to 400,000 per cm. The index is at 1550 nm, from that spectrum alone. The index leaves out the defects' absorption, below the Tauc gap or under 0.25 eV in r²SCAN. A nearly gapless cell's index can be a fifth from the others'.", "check_against_measurements": {"summary": "Against measurements on chalcogenide films and glasses, this method's mean error, and its root-mean-square error in a change, were: density 3% low and 4% (32 cases, and 1 with no value); Young's modulus 14% low and 20% (32 cases); index 7% high and 11% (18 cases); dielectric constant κ 4% high and 24% (8 cases, and 2 with no value); Tauc gap 22% low and 29% (27 cases). Over amorphous materials of all sorts, they were 1% high and 2% for 50 bond lengths, and 1% high and 13% for 53 coordination numbers. Between like materials the Tauc gap did no better than predicting no change. There were too few cases to judge dielectric constant κ. No formation energy or thermal conductivity was compared.", "properties": {"density": {"bar": "met", "least_change_taken_as_resolved": "10%"}, "Young's modulus": {"bar": "missed, with an error in a change of 20%, against a bar of 13% and 44% for predicting no change", "least_change_taken_as_resolved": "22%"}, "refractive index": {"bar": "missed, with an error in a change of 11%, against a bar of 3.5% and 22% for predicting no change", "least_change_taken_as_resolved": "13%"}, "mean bond length": {"bar": "missed, with an error in a change of 2.7% among films, against a bar of 2% and 22% for predicting no change", "least_change_taken_as_resolved": "4%"}, "mean coordination number": {"bar": "missed, with an error in a change of 13% (15% among films), against a bar of 10% and 69% for predicting no change", "least_change_taken_as_resolved": "17%"}}, "failed": {"Tauc gap, between like materials": "an error in a change of 29%, against a bar of 9% and 24% for predicting no change"}}, "atoms_in_the_cell": {"Ge": 32, "S": 39, "Te": 29}, "density_g_per_cm3": 3.895, "youngs_modulus_gpa": 16.278, "mean_coordination": 2.62, "mean_bond_length_angstrom": 2.404, "formation_energy_ev_per_atom": -0.144, "bulk_modulus_gpa": 13.551, "shear_modulus_gpa": 6.262, "failures": [], "structure_from_the_learned_potential": {"cubic_cell_side_angstrom": 14.52, "positions_angstrom": {"Ge": [[10.914, 10.695, 6.487], [9.634, 7.921, 8.299], [4.428, 12.902, 7.898], [7.108, 4.073, 8.17], [5.482, 12.657, 4.538], [13.462, 9.207, 6.339], [13.154, 7.453, 9.361], [13.92, 9.992, 13.479], [12.732, 2.263, 6.29], [10.19, 10.838, 13.248], [5.181, 5.821, 5.483], [0.589, 9.159, 3.31], [6.427, 5.598, 2.334], [4.016, 5.869, 0.009], [1.445, 13.165, 12.243], [12.719, 3.836, 9.451], [10.192, 1.504, 8.517], [9.071, 12.768, 4.373], [2.373, 1.277, 9.856], [8.344, 5.423, 6.392], [6.408, 9.155, 8.717], [0.077, 1.437, 3.55], [11.752, 14.023, 12.961], [0.128, 12.995, 1.815], [7.777, 11.74, 1.521], [14.49, 0.721, 9.471], [2.609, 8.62, 12.776], [2.812, 0.38, 3.316], [3.943, 4.094, 11.495], [5.488, 11.797, 10.474], [3.702, 7.538, 2.972], [6.836, 4.449, 10.679]], "S": [[13.57, 5.588, 10.548], [13.754, 3.841, 7.5], [10.288, 6.419, 6.82], [8.636, 5.58, 2.51], [6.136, 9.737, 10.918], [6.526, 12.476, 8.606], [11.155, 12.416, 14.499], [9.433, 11.151, 2.905], [3.928, 11.869, 5.956], [7.791, 7.392, 9.397], [7.015, 7.069, 5.682], [11.71, 9.31, 4.933], [0.785, 10.006, 5.397], [2.288, 3.511, 10.092], [5.852, 7.763, 2.473], [9.034, 9.905, 7.387], [4.5, 7.939, 13.781], [10.705, 12.815, 5.881], [5.625, 2.647, 11.441], [2.784, 5.854, 1.856], [12.699, 10.704, 7.829], [2.287, 12.884, 2.369], [7.344, 12.298, 5.683], [13.668, 7.152, 7.19], [2.701, 4.572, 13.284], [2.641, 9.429, 2.454], [2.881, 0.361, 11.854], [13.245, 3.028, 4.244], [3.41, 11.871, 9.61], [11.101, 8.147, 9.952], [13.248, 2.084, 10.772], [5.14, 5.92, 11.018], [1.477, 0.634, 5.084], [13.225, 14.263, 2.982], [5.421, 4.324, 3.846], [10.492, 3.818, 9.254], [3.427, 7.176, 5.153], [10.528, 2.11, 6.25], [5.937, 4.8, 0.309]], "Te": [[13.482, 10.635, 1.793], [0.253, 9.348, 10.151], [8.68, 5.098, 12.433], [14.298, 6.673, 3.565], [7.539, 1.572, 8.042], [11.615, 8.721, 13.337], [7.848, 10.09, 14.105], [5.372, 11.262, 2.367], [10.783, 1.675, 0.061], [2.951, 11.267, 13.272], [8.752, 13.945, 11.429], [1.825, 2.262, 1.845], [9.865, 11.553, 10.762], [13.498, 14.479, 7.23], [4.606, 4.528, 7.589], [13.16, 3.172, 0.36], [10.298, 2.976, 11.949], [11.778, 6.742, 2.576], [14.204, 12.828, 10.388], [12.035, 5.646, 0.038], [7.963, 14.296, 0.904], [5.267, 0.665, 4.012], [2.585, 7.924, 10.246], [3.866, 0.9, 7.775], [14.379, 14.291, 14.06], [9.02, 0.602, 3.326], [6.147, 13.464, 12.345], [9.243, 4.04, 4.343], [0.54, 7.666, 13.944]]}}, "structure_relaxed_by_dft": {"cubic_cell_side_angstrom": 14.584, "positions_angstrom": {"Ge": [[10.972, 10.746, 6.535], [9.708, 7.921, 8.285], [4.38, 12.918, 7.96], [7.173, 4.049, 8.173], [5.541, 12.714, 4.616], [13.527, 9.239, 6.304], [13.246, 7.485, 9.29], [14.103, 10.144, 13.541], [12.682, 2.263, 6.335], [10.33, 11.066, 13.367], [5.217, 5.812, 5.438], [0.653, 9.211, 3.311], [6.474, 5.654, 2.28], [4.054, 5.914, 14.508], [1.451, 13.227, 12.268], [12.789, 3.877, 9.494], [10.248, 1.511, 8.617], [9.09, 12.849, 4.515], [2.334, 1.276, 9.851], [8.401, 5.399, 6.391], [6.461, 9.145, 8.704], [0.022, 1.385, 3.645], [11.969, 14.126, 13.112], [0.16, 13.018, 1.892], [7.898, 11.879, 1.586], [14.515, 0.744, 9.496], [2.646, 8.603, 12.689], [2.792, 0.353, 3.448], [3.969, 4.09, 11.468], [5.325, 11.71, 10.559], [3.73, 7.557, 2.925], [6.886, 4.412, 10.676]], "S": [[13.686, 5.647, 10.524], [13.793, 3.816, 7.522], [10.346, 6.42, 6.791], [8.685, 5.677, 2.538], [6.141, 9.677, 10.907], [6.443, 12.556, 8.802], [11.386, 12.515, 0.113], [9.496, 11.261, 3.033], [3.947, 11.905, 5.982], [7.874, 7.393, 9.409], [7.055, 7.048, 5.672], [11.764, 9.418, 4.914], [0.823, 10.038, 5.413], [2.283, 3.522, 10.082], [5.886, 7.814, 2.441], [9.094, 9.926, 7.415], [4.539, 7.966, 13.738], [10.728, 12.896, 6.032], [5.635, 2.613, 11.405], [2.801, 5.9, 1.765], [12.792, 10.705, 7.844], [2.301, 12.903, 2.495], [7.358, 12.349, 5.824], [13.645, 7.142, 7.101], [2.743, 4.587, 13.273], [2.713, 9.484, 2.452], [2.805, 0.414, 11.87], [13.176, 2.955, 4.26], [3.272, 11.822, 9.573], [11.199, 8.183, 9.91], [13.363, 2.161, 10.837], [5.181, 5.899, 10.981], [1.407, 0.576, 5.198], [13.266, 14.26, 3.018], [5.45, 4.351, 3.757], [10.554, 3.836, 9.383], [3.447, 7.158, 5.104], [10.477, 2.167, 6.353], [6.006, 4.872, 0.244]], "Te": [[13.594, 10.649, 1.774], [0.402, 9.357, 9.891], [8.721, 5.032, 12.442], [14.367, 6.754, 3.569], [7.577, 1.523, 8.174], [11.761, 8.952, 13.177], [8.112, 10.116, 14.345], [5.486, 11.389, 2.386], [10.958, 1.741, 0.16], [2.858, 11.263, 13.35], [8.115, 14.193, 11.856], [1.798, 2.27, 2.003], [9.813, 12.167, 11.055], [13.442, 14.55, 7.292], [4.65, 4.472, 7.518], [13.326, 3.315, 0.257], [10.412, 2.922, 12.062], [11.864, 6.798, 2.531], [14.201, 12.93, 10.491], [12.182, 5.772, 14.562], [8.215, 14.415, 0.884], [5.283, 0.653, 4.054], [2.686, 7.876, 10.167], [3.881, 0.872, 7.806], [0.003, 14.37, 14.209], [8.884, 0.617, 3.507], [5.775, 12.999, 12.753], [9.259, 4.068, 4.282], [0.514, 7.705, 13.79]]}}, "run_times": ["melt and quench on a learned NEP in LAMMPS, and an anneal on PET-MAD-S 1.6, 6 runs (100 atoms): 2,361 to 2,422 s each on 4 vCPUs (AMD EPYC).", "r²SCAN+rVV10 relaxation in VASP, 6 runs (100 atoms): 671 to 2,235 s each on 16 vCPUs (AMD EPYC, Intel Xeon).", "r²SCAN response to a field in VASP, 3 runs (100 atoms): 1,436 to 2,419 s each on 16 vCPUs (Intel Xeon).", "r²SCAN+rVV10 force constants in VASP, 3 runs (100 atoms): 406 to 792 s each on 16 vCPUs (AMD EPYC, Intel Xeon).", "r²SCAN+rVV10 elastic constants in VASP, 6 runs (100 atoms): 695 to 1,333 s each on 16 vCPUs (AMD EPYC, Intel Xeon).", "HSE06 levels in VASP, 4 runs (100 atoms): 137 to 240 s each on 16 vCPUs (AMD EPYC, Intel Xeon).", "r²SCAN optical spectrum in VASP, 4 runs (100 atoms): 702 to 1,387 s each on 16 vCPUs (AMD EPYC).", "r²SCAN response to a field in VASP, with no result: 113 s on 16 vCPUs (Intel Xeon)."]}